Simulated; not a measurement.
{"formula": "Sn3SbF9", "space_group": "Pbcm", "property": "phonon spectrum", "method": {"name": "harmonic phonons by finite displacements in r²SCAN", "program": "The DFT code for the forces and phonopy 4.13 for the interpolation, with our own scripts for the force constants and sums", "known_error": "In our tests of r²SCAN on insulators without moments, the highest optical frequency at Γ, without any longitudinal shift, was typically 1.3% from the measured one (91 crystals) and the entropy at 298 K 1.2% (62), with nine in ten within about 6 and 4%, but one soft polar mode was 30% too low."}, "notes": ["The force constants are from frozen waves at 8 distinct wavevectors, on a superlattice that is at least 9 Å across.", "The LO–TO splitting is from Born charges and ε∞ found by perturbation theory with r²SCAN.", "The optical frequencies at Γ are without the shift of the longitudinal modes.", "On a superlattice under 10 Å across the displacements may be off by 5% or more, since it has few of the long waves on which they rest.", "The sums over the modes are given whether or not the crystal survives to each temperature, and leave out anharmonicity and thermal expansion.", "An instability between the calculated wavevectors could be missed, as could a weak one to a uniform strain.", "The Debye temperature is that of a Debye spectrum with the same mean frequency, and can lie far from the usual one, which rests on the sound waves.", "The dispersion's lines are in the reciprocal axes of the conventional cell, and run from Γ up to the wave that doubles the primitive cell. A point with * is interpolated, which is least sure for the lowest branches, and can make a real mode imaginary. At ζ = 0 the longitudinal modes have their shift for that direction. On a superlattice under 10 Å across, a low mode with * can be off by half or more, as one was in our test of HfVGe. Only the lowest and the highest modes are listed, and … stands for the rest.", "Wavevectors q are in the reciprocal axes of the conventional cell.", "The values leave out spin–orbit coupling.", "The remaining notes are on the crystal's structure and ground state.", "The gap of a halide in r²SCAN is typically 25 to 35% too narrow, by our tests."], "structure": {"cell": {"a": 4.699, "b": 9.237, "c": 20.9}, "sites": [["Sn", "4c", 0.056, 0.25, 0], ["Sn", "8e", 0.4845, 0.5138, 0.1206], ["Sb", "4d", 0.0644, 0.7465, 0.25], ["F", "4d", 0.173, 0.4184, 0.25], ["F", "8e", 0.1979, 0.0432, 0.0519], ["F", "8e", 0.2154, 0.172, 0.1854], ["F", "8e", 0.2276, 0.6305, 0.6597], ["F", "8e", 0.3847, 0.1781, 0.5605]], "relaxed_in": "r²SCAN", "starting_structure": "a calculated one from the Materials Project"}, "values": {"has_imaginary_modes": false, "highest_frequency_cm-1": 578, "optical_frequencies_at_gamma_cm-1": [20, 26, 26, 34, 35, 38, 38, 41, 44, 47, 48, 49, 49, 49, 53, 54, 56, 59, 59, 61, 63, 63, 65, 68, 69, 73, 76, 77, 78, 81, 81, 82, 82, 83, 84, 85, 85, 86, 88, 91, 92, 94, 97, 97, 100, 102, 103, 103, 106, 109, 111, 111, 112, 114, 117, 120, 120, 125, 125, 129, 130, 138, 142, 144, 144, 145, 149, 150, 152, 154, 155, 167, 170, 174, 174, 177, 178, 183, 184, 185, 189, 191, 193, 193, 196, 199, 202, 203, 204, 208, 212, 216, 225, 225, 227, 230, 232, 238, 239, 241, 241, 245, 250, 250, 252, 253, 254, 255, 256, 257, 261, 262, 266, 268, 268, 281, 285, 334, 345, 347, 349, 351, 352, 354, 355, 358, 361, 367, 370, 371, 375, 378, 405, 410, 412, 414, 441, 448, 453, 453, 460, 468, 473, 476, 476, 478, 478, 480, 500, 532, 532, 568, 568], "highest_longitudinal_frequency_at_gamma_cm-1": 578, "frequencies_at_zone_boundary_cm-1": {"q = (0, 0, 1/2)": [11, 11, 16, 16, 20, 20, 32, 32, 41, 41, 44, 44, 46, 46, 48, 48, 52, 52, 55, 55, 58, 58, 63, 63, 65, 65, 68, 68, 74, 74, 74, 74, 80, 80, 81, 81, 87, 87, 87, 87, 89, 89, 93, 93, 94, 94, 101, 101, 103, 103, 108, 108, 108, 108, 111, 111, 114, 114, 121, 121, 124, 124, 135, 135, 142, 142, 145, 145, 149, 149, 154, 154, 154, 154, 170, 170, 172, 172, 180, 180, 182, 182, 189, 189, 191, 191, 194, 194, 201, 201, 203, 203, 208, 208, 223, 223, 225, 225, 232, 232, 237, 237, 245, 245, 248, 248, 252, 252, 255, 255, 256, 256, 261, 261, 267, 267, 268, 268, 283, 283, 346, 346, 349, 349, 353, 353, 356, 356, 363, 363, 373, 373, 375, 375, 404, 404, 413, 413, 444, 444, 453, 453, 460, 460, 470, 470, 476, 476, 478, 478, 499, 499, 532, 532, 568, 568], "q = (1/2, 0, 0)": [20, 28, 31, 32, 34, 39, 41, 42, 43, 43, 44, 44, 47, 48, 49, 52, 53, 53, 58, 58, 60, 63, 64, 65, 65, 67, 68, 69, 69, 72, 72, 73, 74, 76, 76, 80, 82, 83, 84, 85, 86, 87, 88, 91, 92, 92, 96, 101, 103, 104, 104, 104, 106, 107, 108, 109, 110, 119, 120, 120, 125, 127, 128, 129, 132, 137, 137, 138, 144, 155, 156, 157, 159, 160, 162, 169, 169, 174, 176, 178, 182, 184, 185, 185, 192, 194, 196, 197, 198, 202, 213, 215, 215, 216, 217, 218, 218, 222, 223, 224, 224, 232, 242, 246, 246, 250, 252, 255, 257, 258, 261, 261, 262, 264, 265, 265, 266, 270, 277, 285, 330, 331, 338, 338, 340, 345, 347, 349, 352, 358, 361, 366, 375, 379, 382, 387, 394, 413, 416, 420, 430, 434, 435, 447, 456, 459, 461, 469, 479, 483, 496, 500, 542, 542, 573, 575], "q = (1/2, 0, 1/2)": [25, 25, 34, 34, 35, 35, 40, 40, 41, 41, 46, 46, 48, 48, 50, 50, 52, 52, 57, 57, 62, 62, 64, 64, 67, 67, 69, 69, 71, 71, 73, 73, 74, 74, 78, 78, 81, 81, 85, 85, 86, 86, 89, 89, 94, 94, 98, 98, 103, 103, 105, 105, 107, 107, 108, 108, 114, 114, 120, 120, 125, 125, 130, 130, 135, 135, 138, 138, 145, 145, 156, 156, 161, 161, 168, 168, 170, 170, 177, 177, 183, 183, 184, 184, 195, 195, 196, 196, 197, 197, 215, 215, 216, 216, 216, 216, 221, 221, 223, 223, 228, 228, 244, 244, 248, 248, 255, 255, 256, 256, 261, 261, 263, 263, 266, 266, 266, 266, 282, 282, 330, 330, 340, 340, 343, 343, 345, 345, 354, 354, 365, 365, 375, 375, 389, 389, 400, 400, 417, 417, 433, 433, 446, 446, 452, 452, 467, 467, 481, 481, 498, 498, 542, 542, 574, 574], "q = (0, 1/2, 1/2)": [25, 25, 25, 25, 33, 33, 33, 33, 40, 40, 40, 40, 44, 44, 44, 44, 52, 52, 52, 52, 66, 66, 66, 66, 68, 68, 68, 68, 72, 72, 72, 72, 81, 81, 81, 81, 87, 87, 87, 87, 92, 92, 92, 92, 96, 96, 96, 96, 101, 101, 101, 101, 108, 108, 108, 108, 116, 116, 116, 116, 127, 127, 127, 127, 139, 139, 139, 139, 160, 160, 160, 160, 165, 165, 165, 165, 174, 174, 174, 174, 180, 180, 180, 180, 196, 196, 196, 196, 213, 213, 213, 213, 219, 219, 219, 219, 225, 225, 225, 225, 235, 235, 235, 235, 250, 250, 250, 250, 254, 254, 254, 254, 265, 265, 265, 265, 281, 281, 281, 281, 342, 342, 342, 342, 352, 352, 352, 352, 363, 363, 363, 363, 391, 391, 391, 391, 431, 431, 431, 431, 446, 446, 446, 446, 476, 476, 476, 476, 481, 481, 481, 481, 560, 560, 560, 560], "q = (0, 1/2, 0)": [26, 26, 27, 27, 29, 29, 35, 35, 39, 39, 39, 39, 43, 43, 46, 46, 53, 53, 56, 56, 60, 60, 64, 64, 69, 69, 72, 72, 73, 73, 78, 78, 78, 78, 80, 80, 84, 84, 86, 86, 89, 89, 93, 93, 96, 96, 100, 100, 101, 101, 102, 102, 105, 105, 110, 110, 116, 116, 119, 119, 122, 122, 129, 129, 138, 138, 141, 141, 160, 160, 161, 161, 164, 164, 167, 167, 168, 168, 176, 176, 181, 181, 183, 183, 191, 191, 197, 197, 210, 210, 217, 217, 218, 218, 220, 220, 223, 223, 232, 232, 233, 233, 238, 238, 248, 248, 252, 252, 253, 253, 256, 256, 260, 260, 266, 266, 281, 281, 282, 282, 341, 341, 344, 344, 348, 348, 356, 356, 357, 357, 366, 366, 387, 387, 395, 395, 428, 428, 433, 433, 442, 442, 450, 450, 472, 472, 478, 478, 481, 481, 482, 482, 558, 558, 562, 562], "q = (1/2, 1/2, 0)": [34, 34, 36, 36, 37, 37, 39, 39, 42, 42, 46, 46, 47, 47, 52, 52, 53, 53, 53, 53, 58, 58, 61, 61, 64, 64, 68, 68, 69, 69, 73, 73, 80, 80, 83, 83, 85, 85, 88, 88, 92, 92, 92, 92, 93, 93, 96, 96, 98, 98, 100, 100, 108, 108, 111, 111, 115, 115, 117, 117, 124, 124, 126, 126, 133, 133, 143, 143, 154, 154, 162, 162, 162, 162, 166, 166, 169, 169, 170, 170, 179, 179, 183, 183, 185, 185, 188, 188, 205, 205, 209, 209, 213, 213, 220, 220, 221, 221, 233, 233, 238, 238, 246, 246, 248, 248, 250, 250, 254, 254, 261, 261, 262, 262, 265, 265, 273, 273, 274, 274, 330, 330, 341, 341, 344, 344, 345, 345, 358, 358, 359, 359, 376, 376, 398, 398, 401, 401, 416, 416, 432, 432, 439, 439, 453, 453, 468, 468, 482, 482, 490, 490, 560, 560, 561, 561], "q = (1/2, 1/2, 1/2)": [35, 35, 35, 35, 39, 39, 39, 39, 44, 44, 44, 44, 49, 49, 49, 49, 53, 53, 53, 53, 59, 59, 59, 59, 66, 66, 66, 66, 71, 71, 71, 71, 82, 82, 82, 82, 86, 86, 86, 86, 93, 93, 93, 93, 95, 95, 95, 95, 98, 98, 98, 98, 109, 109, 109, 109, 116, 116, 116, 116, 125, 125, 125, 125, 138, 138, 138, 138, 158, 158, 158, 158, 163, 163, 163, 163, 170, 170, 170, 170, 180, 180, 180, 180, 187, 187, 187, 187, 207, 207, 207, 207, 216, 216, 216, 216, 227, 227, 227, 227, 242, 242, 242, 242, 249, 249, 249, 249, 257, 257, 257, 257, 264, 264, 264, 264, 274, 274, 274, 274, 334, 334, 334, 334, 346, 346, 346, 346, 358, 358, 358, 358, 384, 384, 384, 384, 411, 411, 411, 411, 435, 435, 435, 435, 460, 460, 460, 460, 487, 487, 487, 487, 561, 561, 561, 561]}, "dispersion_cm-1": {"(ζ, 0, 0)": {"ζ = 0": [0, 0, 0, 20, 26, 27, 35, 35, 38, 38, 41, 44, 47, 48, 49, 49, 49, "…", 500, 516, 532, 532, 568, 578], "ζ = 1/4*": [17, 18, 26, 26, 26, 27, 31, 33, 34, 36, 37, 41, 43, 43, 46, "…", 506, 538, 539, 573, 576], "ζ = 1/2": [20, 28, 31, 32, 34, 39, 41, 42, 43, 43, 44, 44, 47, 48, 49, "…", 500, 542, 542, 573, 575]}, "(0, ζ, 0)": {"ζ = 0": [0, 0, 0, 20, 26, 27, 35, 35, 38, 38, 41, 47, 48, 49, 49, 49, 52, "…", 500, 532, 552, 568, 568], "ζ = 1/4*": [14, 18, 21, 24, 28, 28, 28, 39, 41, 41, 42, 42, 43, 46, 46, "…", 493, 543, 555, 565, 566], "ζ = 1/2": [26, 26, 27, 27, 29, 29, 35, 35, 39, 39, 39, 39, 43, 43, 46, 46, 53, 53, 56, 56, 60, 60, 64, 64, 69, 69, 72, 72, 73, 73, "…", 478, 478, 481, 481, 482, 482, 558, 558, 562, 562]}, "(0, 0, ζ)": {"ζ = 0": [0, 0, 0, 20, 27, 27, 35, 35, 38, 38, 41, 44, 47, 48, 49, 49, 49, "…", 499, 500, 532, 532, 568, 568], "ζ = 1/4*": [6, 8, 10, 17, 23, 29, 30, 34, 38, 42, 43, 44, 46, 47, 49, "…", 499, 500, 532, 532, 568, 568], "ζ = 1/2": [11, 11, 16, 16, 20, 20, 32, 32, 41, 41, 44, 44, 46, 46, 48, 48, 52, 52, 55, 55, 58, 58, 63, 63, 65, 65, 68, 68, 74, 74, "…", 476, 476, 478, 478, 499, 499, 532, 532, 568, 568]}}, "density_of_states": {"bin_width_cm-1": 40, "percent_of_modes": [6, 15, 16, 8, 10, 9, 10, 1, 6, 4, 3, 5, 2, 1, 1]}, "mean_frequency_cm-1": 204, "mean_frequency_by_element_cm-1": {"Sn": 117, "Sb": 155, "F": 238}, "debye_temperature_of_the_mean_frequency_K": 391, "widest_gap_cm-1": 41, "branch_groups": [{"branches": 120, "range_cm-1": [0, 288], "kinetic_energy_percent": {"F": 63, "Sn": 28}}, {"branches": 32, "range_cm-1": [329, 516], "kinetic_energy_percent": {"F": 89}}, {"branches": 4, "range_cm-1": [532, 578], "kinetic_energy_percent": {"F": 86, "Sb": 13}}], "zero_point_energy_meV_per_atom": 37.9, "vibrational_free_energy_meV_per_atom": {"50 K": 37, "100 K": 32, "200 K": 12, "298 K": -18, "600 K": -152, "1000 K": -388}, "vibrational_entropy_J_per_K_mol_atoms": {"50 K": 5.5, "100 K": 13.1, "200 K": 25.2, "298 K": 33.7, "600 K": 50.1, "1000 K": 62.7}, "isochoric_heat_capacity_J_per_K_mol_atoms": {"50 K": 8.0, "100 K": 14.2, "200 K": 20.2, "298 K": 22.4, "600 K": 24.2, "1000 K": 24.7}, "isochoric_specific_heat_at_298_K_J_per_g_K": 0.449, "mean_on_site_force_constant_N_per_m": {"Sn": 164, "Sb": 311, "F": 86}, "rms_displacement_along_one_axis_at_298_K_Å": {"Sn": 0.143, "Sb": 0.133, "F": 0.191}, "rms_displacement_along_one_axis_at_0_K_Å": {"Sn": 0.046, "Sb": 0.042, "F": 0.079}, "rms_displacement_by_axis_at_298_K_Å": {"Sn": {"a": 0.147, "b": 0.139, "c": 0.143}, "Sb": {"a": 0.143, "b": 0.123, "c": 0.133}, "F": {"a": 0.207, "b": 0.176, "c": 0.188}}}, "ground_state": {"method": "r²SCAN", "program": "dft", "energy_above_hull_meV_per_atom": 2, "magnetic_order": "none"}, "notes_on_the_results": {"notes": ["The zone's boundary is listed only where a wave doubles the cell. The softest mode there has 54% of its kinetic energy on Sn, 26% on F and 20% on Sb, and moves the atoms mostly along a."]}, "run_times": {"this_property": ["r²SCAN single point, 186 runs: from 27 s (52 atoms, 32 k-points) to 1.9 min (104 atoms, 16 k-points) on 16 vCPUs, summing to 3.8 h.", "r²SCAN DFPT permittivity and Born charges with their ground state (52 atoms, 12 k-points, further k-points of its own for the field's response): 75 s on 16 vCPUs (AMD EPYC).", "phonopy, phonon spectrum and thermal properties from given force constants (52 atoms): 10 s on 4 vCPUs (AMD EPYC).", "phonopy, phonon density of states from given force constants (52 atoms): 3 s on 4 vCPUs (AMD EPYC).", "phonopy, phonon dispersion from given force constants (52 atoms): 2 s on 4 vCPUs (AMD EPYC).", "Together these used 60 vCPU-hours."]}}